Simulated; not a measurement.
{"reaction": "Ge(NMe2)3(OH) → Ge(NMe2)2(OH) + NMe2", "what": "Loss of NMe2 from tris(dimethylamino)(hydroxy)germane as a radical, in the gas", "ligands": {"NMe2": "dimethylamido", "OH": "hydroxo"}, "about": "Each species is calculated as one uncharged molecule in vacuum, in its lowest form found, whatever its form in a real solid, liquid or vapour. Molecules are chosen to fill series, and some have never been made.", "series": ["Loss of NMe2 from M(NMe2)3(OH) as a radical, in the gas", "Loss of X from Ge(OH)X3 as a radical, in the gas", "Loss of NMe2 from Ge(NMe2)3Z as a radical, in the gas", "Loss of NMe2 from Ge(NMe2)ₙ(OH)₄₋ₙ as a radical, in the gas"], "method": {"program": "The DFT code, in Gaussian basis sets, with all electrons and scalar relativity (X2C).", "structures": "Shapes, conformers and spins were searched with the learned potential OrbMol-v2. The lowest few of each spin were then relaxed in PBE0-D3(BJ), which also gave the harmonic vibrations. That used x2c-TZVPPall on C and H, and the energies' basis on other atoms.", "energies": "Single points on those structures, each with a search for lower electronic states, in x2c-TZVPPall (quadruple zeta from K on) with added diffuse functions, and with no counterpoise correction. Open shells are unrestricted, and so is a singlet where that lowers it. Each species has the spin that is lowest in ωB97M-V, which is the main method. ωB97M(2) is a double hybrid.", "CCSD(T)": "On restricted Hartree–Fock orbitals, in x2c-TZVPPall, plus MP2's change on going to x2c-QZVPPall with added diffuse functions. Hf to Hg instead have cc-pwCVTZ-PP and cc-pwCVQZ-PP, with core potentials. The valence is correlated, with any shells just under it, and the rest is frozen. It isn't extrapolated to a complete basis.", "thermal_terms": "An ideal gas at 1 bar, of rigid rotors with PBE0-D3(BJ)'s unscaled harmonic vibrations. The entropy of modes under about 100 cm⁻¹ is damped by Grimme's formula. Only one conformer counts, so entropies and free energies of floppy molecules are rough. All the methods share these terms, and the spin–orbit shift.", "charges_and_bond_orders": "Intrinsic charges and spin populations come from the DFT code's own form of intrinsic atomic orbitals, and bond orders are Wiberg–Mayer indices in similar orbitals.", "spin_orbit_coupling": "Only degenerate radicals' first-order lowering is counted, from their PBE0 orbitals, or for a free atom from the DFT code's built-in PBE atom."}, "check_against_measurements": "This reaction counts as unchecked, as the check had too few cases like it. On 36 measured main-group bond enthalpies (nearly all to H, halogens or alkyls, and none of them to Ga or In), ωB97M-V is off by a mean of 10 kJ/mol (3.1%), and passes the marks that were set beforehand.", "check_of_the_search": "Of 139 random reactions that were searched again, with 2.5 times the effort and other random starts, 0 of 263 species and 2 of 32 saddles came out over 4 kJ/mol lower. The largest fall in a barrier was 41 kJ/mol (13%). The reaction enthalpies moved by a mean of 0.1 kJ/mol (0.04%). That leaves out 1 whose repeat hadn't ended.", "products_less_reactants": {"enthalpy_at_298_K_kJ_per_mol": {"ωB97M-V": 306.4, "PBE0-D3(BJ)": 286.4, "r²SCAN-D4": 261.4, "ωB97M(2)": 316.7, "CCSD(T)": 319.9}, "agreement": "The 5 values agree on its sign. They span 59 kJ/mol, or 19% of ωB97M-V's.", "its_parts_kJ_per_mol": {"ωB97M-V electronic energy": 320.6, "spin–orbit shift": 0.0, "PBE0-D3(BJ) zero-point energy": -16.6, "heating to 298 K": 2.4}, "PBE0-D3(BJ)_entropy_at_298_K_J_per_mol_K": 200, "ωB97M-V_Gibbs_energy_at_1_bar_kJ_per_mol": {"298 K": 247, "500 K": 205, "700 K": 164}, "D3(BJ)_dispersion's_part_of_PBE0's_value_kJ_per_mol": 20.4}, "the_broken_bond_in_PBE0-D3(BJ)": {"ligand": "NMe2", "distances_Å": {"Ge–N": 1.829}, "bond_order": 0.81, "relaxed_force_constant_N_per_m": 315, "ligand's_intrinsic_charge_e": -0.33, "ligand's_Bader_charge_e": -0.55, "electronic_energy_to_part_the_unrelaxed_fragments_kJ_per_mol": 312, "their_relaxation_afterwards_kJ_per_mol": {"the rest": -11, "the ligand": -2}}, "ceilings_on_the_rate": {"method": "A rough ceiling, as no path was searched: the equilibrium constant, times the rate at which the two products would rejoin if every collision of hard spheres 5 Å across did so, and at most kT/h. A barrier to rejoining, a change of spin or the need to line up makes the real rate lower, perhaps by powers of ten. It's the forward rate alone, in the high-pressure limit, so a small molecule at a reactor's pressure can be far slower, and a surface far faster. The rates aren't checked against measurements, and an error of 10 kJ/mol changes one 8-fold at 300 °C. The methods share their entropies, whose error can be tenfold too, and isn't in the spread.", "200 °C": {"log10_of_the_rate_per_s": {"ωB97M-V": -13.5, "PBE0-D3(BJ)": -11.3, "r²SCAN-D4": -8.5, "ωB97M(2)": -14.6, "CCSD(T)": -15.0}, "spread_across_methods_in_powers_of_ten": 6.5, "in_ωB97M-V": {"set_by": "the products' parting", "ΔH_kJ_per_mol": 305, "log10_of_the_prefactor_of_exp(−ΔH/RT)_per_s": 20.2}}, "300 °C": {"log10_of_the_rate_per_s": {"ωB97M-V": -7.6, "PBE0-D3(BJ)": -5.7, "r²SCAN-D4": -3.5, "ωB97M(2)": -8.5, "CCSD(T)": -8.8}, "spread_across_methods_in_powers_of_ten": 5.3, "in_ωB97M-V": {"set_by": "the products' parting", "ΔH_kJ_per_mol": 304, "log10_of_the_prefactor_of_exp(−ΔH/RT)_per_s": 20.2}}, "400 °C": {"log10_of_the_rate_per_s": {"ωB97M-V": -3.4, "PBE0-D3(BJ)": -1.9, "r²SCAN-D4": 0.0, "ωB97M(2)": -4.2, "CCSD(T)": -4.5}, "spread_across_methods_in_powers_of_ten": 4.5, "in_ωB97M-V": {"set_by": "the products' parting", "ΔH_kJ_per_mol": 303, "log10_of_the_prefactor_of_exp(−ΔH/RT)_per_s": 20.1}}}, "species": [{"species": "Ge(NMe2)3(OH)", "name": "tris(dimethylamino)(hydroxy)germane", "formula": "C6H19GeN3O", "spin": "singlet", "starts_relaxed": {"by the learned potential": 32, "by DFT, until clearly higher": 2}, "in_PBE0-D3(BJ)": {"bonds_to_the_centre": [{"ligand": "NMe2", "count": 1, "distances_Å": {"Ge–N": 1.829}, "bond_order": 0.81, "relaxed_force_constant_N_per_m": 315, "ligand's_intrinsic_charge_e": -0.33}, {"ligand": "NMe2", "count": 2, "distances_Å": {"Ge–N": 1.812}, "bond_order": 0.86, "relaxed_force_constant_N_per_m": 340, "ligand's_intrinsic_charge_e": -0.31}, {"ligand": "OH", "count": 1, "distances_Å": {"Ge–O": 1.78}, "bond_order": 0.76, "relaxed_force_constant_N_per_m": 365, "ligand's_intrinsic_charge_e": -0.44}], "angles_degrees": {"N–Ge–N": [105, 107, 120], "N–Ge–O": [102, 106, 117]}, "centre's_charge_e": {"intrinsic": 1.4, "Bader": 2.27}, "dipole_moment_D": 1.24, "highest_filled_level_eV": -5.87, "orbital_gap_eV": 5.57, "zero_point_energy_kJ_per_mol": 685.1, "entropy_at_298_K_J_per_mol_K": 540, "strongest_harmonic_infrared_bands_[cm⁻¹,km/mol]": [[999, 321], [1243, 162], [2967, 424], [2973, 156], [3026, 306]], "atoms_Å": "Ge 0.000 0.000 0.000; C -0.768 -2.543 0.952; N -1.195 -1.184 0.717; C -2.102 -0.703 1.732; H -0.302 -2.678 1.940; H -0.046 -2.854 0.195; H -1.625 -3.225 0.901; H -3.026 -1.294 1.727; H -2.369 0.337 1.545; H -1.679 -0.768 2.747; C 1.862 -0.298 -2.095; N 0.691 -0.839 -1.450; C -0.179 -1.557 -2.348; H 2.486 -1.107 -2.492; H 1.608 0.365 -2.936; H 2.456 0.274 -1.383; H 0.334 -2.435 -2.760; H -1.071 -1.902 -1.824; H -0.502 -0.940 -3.201; C 2.311 -0.414 1.506; N 1.407 0.584 0.990; C 1.252 1.724 1.861; H 1.998 -0.817 2.481; H 3.313 0.013 1.636; H 2.397 -1.250 0.808; H 0.553 2.439 1.428; H 2.217 2.228 1.991; H 0.889 1.449 2.863; O -0.909 1.501 -0.297; H -1.681 1.344 -0.843"}}, {"species": "Ge(NMe2)2(OH)", "name": "bis(dimethylamido)(hydroxo)germanium", "formula": "C4H13GeN2O", "spin": "doublet", "⟨S²⟩_in_ωB97M-V": 0.758, "starts_relaxed": {"by the learned potential": 32, "by DFT, until clearly higher": 3}, "in_PBE0-D3(BJ)": {"bonds_to_the_centre": [{"ligand": "NMe2", "count": 2, "distances_Å": {"Ge–N": 1.858}, "bond_order": 0.9, "relaxed_force_constant_N_per_m": 240, "ligand's_intrinsic_charge_e": -0.26}, {"ligand": "OH", "count": 1, "distances_Å": {"Ge–O": 1.8}, "bond_order": 0.81, "relaxed_force_constant_N_per_m": 324, "ligand's_intrinsic_charge_e": -0.43}], "angles_degrees": {"N–Ge–N": [106], "N–Ge–O": [100, 107]}, "centre's_charge_e": {"intrinsic": 0.91, "Bader": 1.53}, "centre's_intrinsic_spin_population": 0.47, "dipole_moment_D": 1.44, "highest_filled_level_eV": -5.29, "orbital_gap_eV": 2.74, "zero_point_energy_kJ_per_mol": 465.8, "entropy_at_298_K_J_per_mol_K": 461, "strongest_harmonic_infrared_bands_[cm⁻¹,km/mol]": [[649, 111], [897, 106], [982, 142], [2972, 425], [2979, 88]], "atoms_Å": "Ge 0.000 0.000 0.000; C -0.163 -1.729 2.274; N 0.673 -1.243 1.205; C 1.597 -2.235 0.714; H 0.460 -1.988 3.140; H -0.869 -0.959 2.582; H -0.728 -2.632 1.999; H 2.172 -1.847 -0.130; H 1.100 -3.159 0.383; H 2.308 -2.510 1.503; C 0.791 2.631 -0.660; N 1.136 1.458 0.105; C 2.555 1.255 0.241; H 1.176 3.523 -0.152; H -0.293 2.728 -0.729; H 1.210 2.623 -1.677; H 2.749 0.396 0.884; H 3.003 2.137 0.713; H 3.070 1.104 -0.719; O -1.487 0.693 0.741; H -2.277 0.278 0.391"}}, {"species": "NMe2", "name": "dimethylaminyl radical", "formula": "C2H6N", "smiles": "C[N]C", "spin": "doublet", "⟨S²⟩_in_ωB97M-V": 0.754}], "run_times": ["search over shapes, conformers and spins, with the learned potential OrbMol-v2, 3 runs (9 to 30 atoms): 11 to 389 s each on 4 vCPUs (AMD EPYC).", "PBE0-D3(BJ) relaxations and vibrations, in the DFT code (30 atoms): 280 s on 16 vCPUs (AMD EPYC).", "single points in four functionals, with PBE0's charges and bond orders, in the DFT code (30 atoms): 106 s on 16 vCPUs (AMD EPYC).", "PBE0-D3(BJ) relaxations and vibrations, in the DFT code (21 atoms): 739 s on 8 vCPUs (AMD EPYC).", "single points in four functionals, with PBE0's charges and bond orders, in the DFT code (21 atoms): 147 s on 8 vCPUs (AMD EPYC).", "PBE0-D3(BJ) relaxations and vibrations, in the DFT code (9 atoms): 16 s on 4 vCPUs (AMD EPYC).", "single points in four functionals, with PBE0's charges and bond orders, in the DFT code (9 atoms): 31 s on 4 vCPUs (AMD EPYC).", "CCSD(T) in a triple-zeta basis, and MP2 in a quadruple-zeta one, in the DFT code, 2 runs (21 to 30 atoms): 47 to 58 s each on one H200.", "CCSD(T) in a triple-zeta basis, and MP2 in a quadruple-zeta one, in the DFT code (9 atoms): 28 s on 8 vCPUs (AMD EPYC).", "PBE0-D3(BJ) single points of the two unrelaxed fragments, in the DFT code (21 atoms): 10 s on 8 vCPUs (AMD EPYC)."]}